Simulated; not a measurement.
{"material": "amorphous Ta₅₀Al₃₁Zr₁₉ oxide", "family": "amorphous high-κ oxides", "design": {"base": "Ta", "second": "Zr", "second_percent": 19, "third": "Al", "third_percent": 31, "fourth": null, "fourth_percent": 0, "nitrogen": 0}, "nominal_atomic_percent": {"Al": 10.02, "O": 67.69, "Ta": 16.16, "Zr": 6.14}, "method": "One cell of this glass, which learned potentials quenched from the melt and DFT then relaxed. One cell's values scatter about the glass's. Springs kept the hot anions from pairing. So fast a quench leaves more disorder than a real glass has, and the composition may really crystallise or unmix. VASP then calculated the cells in r²SCAN+rVV10 at one k-point, without spin. A cell counts as relaxed if no force is over 0.15 eV/Å. A learned potential proposes how the ions follow a strain or a field, and directions in which it slides are pinned. That can leave one cell's modulus a fifth too high. The moduli are Voigt's averages, an upper bound. Neighbours are counted within 1.32 times the cation's usual distance to its three nearest anions, and their means are over the cations. The mean bond length averages each kind of bond's median. The formation energy is from the elements' crystals and molecules, whose runs had their own cutoff and k-meshes, with no correction. The electrons' responses are plain r²SCAN's. The spectrum is of independent electrons on a finer mesh, with the empty bands raised by HSE06's shift. Tauc's line is fitted where α is 30,000 to 200,000 per cm, and no gap is given where it ends well below the cells' lowest transitions. The index is at 633 nm, from ε∞ in a finite field, with that spectrum's dispersion.", "check_against_measurements": {"summary": "Against measurements on dense films and bulk glasses of oxides and oxynitrides, this method's mean error, and its root-mean-square error in a change, were: density 1% low and 5% (45 cases); Young's modulus 18% low and 21% (29 cases); index 1% high and 3% (34 cases); dielectric constant κ 3% low and 37% (76 cases); Tauc gap 13% low and 23% (31 cases, and 1 with no value). Over amorphous materials of all sorts, they were 1% high and 2% for 50 bond lengths, and 1% high and 13% for 53 coordination numbers. No formation energy or thermal conductivity was compared.", "properties": {"density": {"bar": "met", "least_change_taken_as_resolved": "12%"}, "Young's modulus": {"bar": "missed, with an error in a change of 21% (23% among films), against a bar of 11% and 64% for predicting no change", "least_change_taken_as_resolved": "26%"}, "refractive index": {"bar": "missed, with an error in a change of 4.1% among films, against a bar of 3.5% and 19% for predicting no change", "least_change_taken_as_resolved": "7%"}, "dielectric constant κ": {"bar": "missed, with an error in a change of 37% (45% among films), against a bar of 15% and 90% for predicting no change", "least_change_taken_as_resolved": "57%"}, "Tauc gap": {"bar": "missed, with an error in a change of 23%, against a bar of 9% and 39% for predicting no change", "least_change_taken_as_resolved": "26%"}, "mean bond length": {"bar": "missed, with an error in a change of 2.7% among films, against a bar of 2% and 22% for predicting no change", "least_change_taken_as_resolved": "4%"}, "mean coordination number": {"bar": "missed, with an error in a change of 13% (15% among films), against a bar of 10% and 69% for predicting no change", "least_change_taken_as_resolved": "17%"}}}, "atoms_in_the_cell": {"Al": 10, "O": 67, "Ta": 16, "Zr": 6}, "density_g_per_cm3": 6.313, "youngs_modulus_gpa": 91.698, "mean_coordination": 5.312, "mean_bond_length_angstrom": 1.957, "formation_energy_ev_per_atom": -3.171, "static_dielectric_constant": 19.526, "refractive_index": 2.015, "tauc_gap_ev": 4.862, "bulk_modulus_gpa": 65.214, "shear_modulus_gpa": 36.226, "electronic_dielectric_constant": 3.92, "hse06_gap_between_levels_at_gamma_ev": 4.76, "failures": [], "structure_from_the_learned_potential": {"cubic_cell_side_angstrom": 10.927, "positions_angstrom": {"Al": [[6.949, 7.412, 4.355], [3.655, 0.246, 9.213], [1.429, 1.905, 2.652], [0.62, 4.724, 1.511], [6.562, 7.034, 1.217], [4.154, 9.065, 4.015], [7.888, 7.475, 7.252], [6.001, 8.977, 9.522], [8.695, 4.956, 5.569], [6.955, 4.497, 2.989]], "O": [[3.835, 3.684, 6.101], [7.361, 10.087, 9.172], [1.651, 4.096, 4.611], [7.736, 8.319, 1.125], [5.583, 9.764, 0.192], [6.915, 6.309, 2.938], [7.625, 5.869, 0.367], [6.629, 10.68, 6.268], [10.866, 7.592, 5.147], [2.723, 7.909, 3.475], [5.49, 9.947, 3.089], [8.818, 9.004, 6.882], [4.851, 7.365, 1.73], [3.236, 10.244, 2.774], [4.147, 6.518, 7.874], [9.112, 0.262, 4.711], [1.219, 9.982, 4.627], [9.619, 2.673, 5.778], [5.956, 7.247, 10.169], [1.557, 1.444, 6.04], [0.388, 5.829, 2.897], [0.166, 2.089, 3.888], [6.183, 4.191, 9.217], [3.402, 6.958, 10.444], [10.361, 6.993, 10.819], [1.9, 0.355, 8.709], [5.45, 3.989, 3.743], [9.899, 10.256, 0.299], [7.564, 2.173, 10.289], [2.402, 6.242, 5.833], [9.988, 4.492, 0.68], [4.709, 4.774, 0.343], [9.05, 3.996, 9.448], [3.731, 0.948, 7.281], [7.168, 1.766, 4.107], [3.234, 5.325, 3.028], [6.345, 8.15, 7.746], [3.604, 4.237, 8.698], [8.027, 4.306, 7.021], [5.138, 1.521, 1.367], [1.271, 3.85, 7.282], [0.826, 9.221, 9.79], [8.024, 8.835, 4.164], [2.458, 8.854, 7.467], [3.662, 9.837, 5.553], [3.068, 2.21, 3.39], [1.097, 0.275, 1.855], [4.589, 9.715, 8.685], [0.104, 10.257, 6.819], [8.554, 1.43, 7.865], [1.31, 6.254, 8.556], [3.109, 10.892, 0.046], [10.512, 1.746, 10.421], [10.419, 9.139, 2.909], [1.825, 8.313, 1.26], [6.15, 2.377, 7.258], [1.24, 3.145, 1.527], [4.554, 1.826, 9.536], [8.354, 4.129, 4.038], [7.84, 6.561, 5.684], [9.302, 2.177, 2.086], [10.458, 5.06, 5.587], [7.14, 3.628, 1.48], [8.623, 6.644, 8.578], [1.767, 5.77, 0.718], [5.341, 7.982, 4.946], [7.888, 10.909, 2.281]], "Ta": [[1.444, 9.513, 2.79], [1.955, 10.52, 6.729], [9.006, 2.116, 4.006], [0.575, 2.933, 5.715], [0.836, 6.062, 4.67], [2.455, 5.312, 7.5], [7.945, 10.612, 7.543], [7.642, 3.123, 8.335], [3.657, 3.789, 4.137], [9.058, 5.826, 10.207], [4.397, 2.608, 7.705], [4.576, 10.716, 1.361], [8.95, 9.567, 1.679], [3.098, 6.766, 1.8], [9.21, 2.732, 0.298], [4.748, 5.85, 9.704]], "Zr": [[4.416, 8.462, 6.965], [7.017, 10.686, 4.182], [5.792, 3.029, 0.159], [10.119, 9.44, 5.174], [1.305, 7.418, 10.229], [0.864, 0.068, 10.534]]}}, "structure_relaxed_by_dft": {"cubic_cell_side_angstrom": 10.796, "positions_angstrom": {"Al": [[6.754, 7.323, 4.298], [3.58, 0.245, 9.15], [1.529, 1.886, 2.609], [0.724, 4.492, 1.325], [6.425, 7.054, 1.166], [3.976, 8.92, 4.023], [7.713, 7.304, 7.162], [6.04, 8.942, 9.306], [8.718, 4.968, 5.419], [6.982, 4.498, 2.857]], "O": [[3.934, 3.74, 6.108], [7.625, 9.748, 9.0], [1.822, 4.132, 4.701], [7.664, 8.287, 1.057], [5.611, 9.765, 0.103], [6.761, 6.285, 2.861], [7.489, 5.802, 0.439], [7.328, 10.601, 6.257], [10.679, 7.389, 4.86], [2.458, 7.659, 3.541], [5.308, 9.924, 3.274], [8.863, 8.57, 6.765], [4.734, 7.485, 1.739], [3.137, 9.896, 2.676], [4.032, 6.404, 7.855], [9.135, 0.18, 4.118], [1.036, 9.78, 4.662], [9.555, 2.49, 5.698], [5.906, 7.238, 10.054], [1.522, 1.366, 5.855], [0.528, 5.522, 2.763], [0.26, 2.35, 3.747], [5.982, 4.171, 9.044], [3.374, 6.985, 10.328], [10.269, 6.947, 10.705], [1.799, 0.387, 8.638], [5.513, 3.943, 3.653], [9.641, 10.398, 0.423], [7.324, 2.101, 10.1], [2.445, 6.309, 5.881], [9.889, 4.378, 0.651], [4.669, 4.838, 0.47], [8.817, 3.974, 9.369], [3.604, 1.004, 7.247], [7.15, 1.858, 4.191], [3.252, 5.276, 3.022], [6.175, 8.024, 7.59], [3.466, 4.203, 8.73], [8.008, 4.202, 6.812], [4.96, 1.531, 1.431], [1.301, 3.644, 7.316], [0.622, 9.26, 9.789], [7.829, 8.748, 4.045], [2.237, 8.755, 7.548], [3.437, 9.699, 5.575], [3.109, 2.173, 3.426], [1.049, 0.255, 1.966], [4.537, 9.635, 8.55], [10.555, 10.325, 6.828], [8.678, 1.509, 7.937], [1.139, 6.159, 8.454], [3.071, 10.716, 0.098], [10.348, 1.803, 10.157], [10.196, 8.904, 2.765], [1.734, 8.105, 1.264], [6.082, 2.219, 7.215], [1.424, 2.926, 1.273], [4.461, 1.81, 9.519], [8.409, 4.158, 3.866], [7.678, 6.446, 5.565], [9.263, 2.023, 1.972], [10.491, 4.973, 5.479], [7.148, 3.505, 1.408], [8.383, 6.498, 8.529], [1.816, 5.593, 0.537], [5.145, 7.837, 4.927], [7.35, 0.06, 2.17]], "Ta": [[1.294, 9.299, 2.82], [1.777, 10.434, 6.746], [8.996, 2.121, 3.87], [0.59, 2.954, 5.665], [1.094, 6.039, 4.442], [2.347, 5.226, 7.463], [8.581, 10.43, 7.592], [7.569, 3.042, 8.143], [3.746, 3.76, 4.134], [8.939, 5.782, 10.154], [4.343, 2.63, 7.706], [4.589, 10.531, 1.4], [8.666, 9.633, 1.746], [3.044, 6.638, 1.648], [8.983, 2.672, 0.235], [4.752, 5.784, 9.597]], "Zr": [[4.208, 8.287, 6.931], [6.911, 10.697, 4.215], [5.633, 2.97, 0.191], [9.812, 9.148, 5.022], [1.281, 7.46, 10.024], [0.799, 0.228, 10.552]]}}, "run_times": ["melt and quench on the learned potential PET-MAD-S 1.6, 4 runs (99 atoms): 3,850 to 4,087 s each on 4 vCPUs (Intel Xeon).", "r²SCAN+rVV10 relaxation in VASP, 6 runs (99 atoms): 561 to 1,331 s each on 16 vCPUs (AMD EPYC).", "r²SCAN response to a field in VASP, 4 runs (99 atoms): 965 to 2,912 s each on 16 vCPUs (AMD EPYC, Intel Xeon).", "r²SCAN+rVV10 force constants in VASP, 4 runs (99 atoms): 609 to 785 s each on 16 vCPUs (AMD EPYC).", "r²SCAN+rVV10 elastic constants in VASP, 5 runs (99 atoms): 813 to 1,848 s each on 16 vCPUs (AMD EPYC, Intel Xeon).", "HSE06 levels in VASP, 4 runs (99 atoms): 145 to 275 s each on 16 vCPUs (AMD EPYC, Intel Xeon).", "r²SCAN optical spectrum in VASP, 4 runs (99 atoms): 613 to 1,094 s each on 16 vCPUs (AMD EPYC, Intel Xeon).", "melt and quench on the learned potential PET-MAD-S 1.6 (with VASP's single points, to correct its pressure), 2 runs (99 atoms): 8,200 to 8,402 s each on 4 vCPUs (AMD EPYC).", "r²SCAN+rVV10 elastic constants in VASP, with no result: 1,126 s on 16 vCPUs (AMD EPYC)."]}